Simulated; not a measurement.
{"film": "amorphous In–Ga–Zn oxide (In:Ga:Zn = 2:1:3)", "defect": "one added H", "method": "Plane-wave PAW DFT in VASP 6.6.1, with the potentials In_d, Ga_d_GW, Zn, O and H, at 450 eV, in a periodic amorphous cell of about 72 metal atoms, made self-consistent at the one k-point (¼, ¼, ¼). Each run begins with a rough one in PBEsol, which in a charged cell gives a BRMIX warning, as it starts from neutral atoms. Every run is a single point at a structure that r²SCAN relaxed in our DFT code, in a cell that a learned potential had quenched. A defect's structure is a minimum from a search about one site. It needn't be the lowest there, nor its charge the stable one. The cell has one defect for about 100 O, and a uniform background cancels any charge. Its O are matched to the perfect film's by the least movement, which also names any vacant site, and a distance from the defect is from the nearest of that site and its H. r²SCAN and LAK are meta-GGAs, and HSE06 is a screened hybrid. A quadrupole coupling, as NMR sees it, is C_Q = eQV_zz/h, where V_zz is the largest principal value in size of the electric field gradient at the nucleus, with the atoms at rest and no spin. η is that tensor's asymmetry, from 0 to 1, and near 1 the sign of C_Q means little. Q is 2.85783 for ²H, −25.58 for ¹⁷O, 772 for ¹¹⁵In, 107 for ⁷¹Ga and 122 for ⁶⁷Zn, in mb (Pyykkö, Mol. Phys. 116, 1328, 2018), the last good to 8%. The cores are frozen, so their polarisation is left out. The atoms described are any H, any hydroxyl's O, the nearest metal to any H on metal and, where electrons are trapped, the nearby metal or pair of metals whose spheres gain most s electrons in r²SCAN. Beside an H, those must also match the metals that hold the electrons in our DFT code. If that leaves no O or no metal, the most changed one is added, which is that within 4 Å whose 1s level the defect moves most, up or down. In, Ga and Zn count as bonded to O within 2.65, 2.35 and 2.5 Å, and to H within 2.45, 2.2 and 2.25, and H to O within 1.3.", "film's_making": "The film is modelled by 7 cubic, periodic and stoichiometric cells of 162 atoms, with no surface and no hydrogen of their own. A learned potential cooled each from a melt, at 10 K/ps from 1,900 to 700 K, at no pressure. 3 more of this film's cells were dropped for beginning to crystallise. r²SCAN relaxed the cells to zero pressure, though a cube keeps a shear stress of about 1 GPa, and aged them: it put a vacancy (neutral, and +2) or a proton at each O, or a hydride beside each metal atom, relaxed, undid that and relaxed again, and kept any form that was over 0.04 eV lower with no O–O or metal–metal bond. A wider search can still find lower ones. A sputtered or ALD film isn't made so, and its structure may differ.", "known_errors": "Against PySCF's r²SCAN with all electrons in 11 small molecules, the gradients at In, Ga and Zn were on average 10 to 12% too small with the usual potentials, and 2 to 4% with semicore ones, which free the next s and p shells. With either they were about 4% too small at O, and 3% too large at H. In four cells of amorphous InGaZnO₄, semicore potentials raised In's by 10%, Ga's by 9% and Zn's by 4%. No value here is corrected for that. In five defects' cells with the usual potentials, a cutoff of 600 eV or four k-points moved an element's in r²SCAN by under 1% on average. No larger cell was tried, and no second code has repeated a film.", "lab_check": "Against seven measured couplings of Zn, Ga and O in crystalline oxides and hydroxides, r²SCAN's median miss was 20%, which misses our bar of 15%, LAK's 20% and HSE06's 18%. r²SCAN's were 20 to 26% too small at three Ga, 43% at the one Zn, and up to 17% too large at three O. With semicore potentials, which we tried afterwards, its median miss was 18%. We found none at In or H, or in a film.", "series": "Quadrupole couplings: added H atoms in amorphous In–Ga–Zn oxide (In:Ga:Zn = 2:1:3)", "cell": {"name": "cell 5, site 106", "atoms_with_no_defect": "In24 Ga12 Zn36 O90", "side_Å": 12.71, "film's_density_g/cm³": 6.06}, "charge": "−1", "hydrogen_is": "H on metal", "atoms_within_4_Å_of_the_defect_or_described_below,_by_their_numbers_in_this_cell,_xyz_in_Å": "H 162: 0.00 0.00 0.00; In 5: 0.46 -1.23 -1.29; Ga 26: 0.73 1.69 0.45; O 116: -0.38 2.28 -0.96; Zn 43: -2.01 1.51 0.06; O 106: 1.43 0.82 2.06; O 132: 2.06 -1.72 0.06; O 113: -0.99 1.93 1.73; O 124: -1.24 -0.74 -2.43; O 157: 2.48 1.26 -0.64; O 125: -3.07 -0.12 0.30; Zn 44: -0.50 0.62 3.07; O 98: -0.93 -2.96 0.92; In 18: 1.97 -1.24 2.38; Zn 42: 3.47 -0.29 0.01; O 147: -0.03 -1.35 3.33; O 126: 1.92 -1.09 -2.93; In 0: -2.91 -2.09 0.81; O 114: -0.07 -3.22 -1.85; Zn 49: 2.68 0.75 -2.53; O 145: 1.53 3.37 0.98", "about_this_form": ["This form came from a search for H on metal, which usually isn't the lowest at this charge: in r²SCAN a hydroxyl beside a metal–metal bond is often lower.", "The film doesn't go back once this defect is undone, so its changes include a lasting rearrangement."], "nuclei": [{"nucleus": "²H of atom 162", "is": "an H on metal", "neighbours_(and_how_many_O_each_metal_has)": "In at 1.84 Å (4 O), Ga at 1.89 Å (5 O); nearest O at 2.50 and 2.64 Å", "C_Q_MHz": {"r²SCAN": 0.055, "LAK": 0.057, "HSE06": 0.057}, "η": {"r²SCAN": 0.22, "LAK": 0.22, "HSE06": 0.24}}, {"nucleus": "¹⁷O of atom 116", "is": "the most changed O within 4 Å", "neighbours_(and_how_many_O_each_metal_has)": "Ga at 1.89 Å (5 O), Zn at 2.07 Å (4 O), In at 2.13 Å (5 O)", "from_the_defect_Å": 2.5, "in_the_perfect_film": "Ga at 1.81 Å (5 O), Zn at 2.01 Å (4 O), In at 2.12 Å (5 O)", "moved_from_there_Å": 1.59, "in_the_perfect_film_in_r²SCAN": {"C_Q_MHz": 4.26, "η": 0.46}, "C_Q_MHz": {"r²SCAN": 5.16, "LAK": 4.84, "HSE06": 5.38}, "η": {"r²SCAN": 0.65, "LAK": 0.64, "HSE06": 0.68}}, {"nucleus": "¹¹⁵In of atom 5", "is": "the nearest metal to an H on metal", "neighbours": "O at 2.10, 2.14, 2.15 and 2.20 Å; H at 1.84 Å; nearest metal Zn at 3.00 Å", "from_the_defect_Å": 1.84, "in_the_perfect_film": "O at 2.09, 2.12, 2.14, 2.16 and 2.19 Å; nearest metal Zn at 3.02 Å", "moved_from_there_Å": 0.19, "in_the_perfect_film_in_r²SCAN": {"C_Q_MHz": 288, "η": 0.33}, "C_Q_MHz": {"r²SCAN": 317, "LAK": 313, "HSE06": 330}, "η": {"r²SCAN": 0.24, "LAK": 0.25, "HSE06": 0.25}}], "other_atoms_within_4_Å": {"columns": "the atom (and its neighbours), its distance from the defect in Å, C_Q in MHz in the perfect film in r²SCAN, the same here in r²SCAN, LAK and HSE06, and η here in r²SCAN", "rows": ["Ga 26 (5 O and 1 H, was 5 O) 1.89 -28.6 -19.9 -20.0 -20.9 0.72", "Zn 43 (4 O) 2.51 -19.6 22.4 22.8 22.9 0.63", "O 106 (In2GaZn) 2.64 3.15 3.12 2.97 3.28 0.76", "O 132 (In3Zn) 2.68 2.94 -3.01 -2.84 -3.18 0.98", "O 113 (GaZn3) 2.77 2.73 2.73 2.55 2.77 0.23", "O 124 (InGaZn) 2.83 4.25 4.29 3.97 4.49 0.77", "O 157 (InGaZn2) 2.86 2.40 -2.42 -2.32 -2.50 0.61", "O 125 (InZn2) 3.09 4.79 5.27 4.76 5.54 0.47", "Zn 44 (5 O) 3.17 -23.3 -25.0 -25.4 -26.1 0.66", "O 98 (In2Ga) 3.23 3.29 3.27 3.06 3.46 0.68", "In 18 (6 O) 3.33 -184 -192 -190 -202 0.72", "Zn 42 (4 O) 3.49 -19.0 -19.0 -19.3 -20.1 0.38", "O 147 (InGaZn2) 3.59 3.39 3.40 3.20 3.53 0.67", "O 126 (InZn3) 3.67 -2.37 -2.26 -2.19 -2.29 0.92", "In 0 (5 O) 3.67 -123 -117 -115 -126 0.10", "O 114 (In2Zn2) 3.72 -2.39 -2.69 -2.56 -2.85 0.10", "Zn 49 (4 O) 3.77 12.4 13.8 14.0 14.0 0.69", "O 145 (In3Ga) 3.82 -3.37 2.62 2.55 2.68 0.86"]}, "run_times": ["r²SCAN ground state, with core levels and field gradients, in VASP, 2 runs (162 to 163 atoms): 600 to 604 s each on 16 vCPUs (AMD EPYC, Intel Xeon).", "LAK ground state, with core levels and field gradients, in VASP (163 atoms): 750 s on 16 vCPUs (AMD EPYC).", "HSE06 ground state, with core levels and field gradients, in VASP (163 atoms): 2,714 s on 16 vCPUs (AMD EPYC)."]}